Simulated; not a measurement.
{"formula": "Mg14HfZn", "space_group": "P-6m2", "property": "plasma frequency and Fermi velocity", "method": {"name": "r²SCAN", "program": "The DFT code and BoltzTraP2 26.3.1", "known_error": "In our tests on 28 metals, its plasma frequencies missed the measured ones by 13% in the median and were mostly too high, most of all in the magnets Fe and FeSn, at 1.7 and 2.6 times the measured."}, "notes": ["BoltzTraP2 interpolated the bands from 2254 irreducible k-points. The sums over the Fermi surface are at 300 K, without spin–orbit coupling. The plasma frequency is Drude's, unscreened. All electrons are taken to have one mean free path λ, which isn't calculated. Correlations that make electrons heavier are left out."], "caution": "The crystal's structure or ground state is in some doubt; see the notes after the results.", "structure": {"cell": {"a": 6.327, "c": 10.036}, "sites": [["Mg", "2g", 0, 0, 0.2423], ["Mg", "3j", 0.8286, 0.1714, 0], ["Mg", "3k", 0.8357, 0.1643, 0.5], ["Mg", "6n", 0.4948, 0.5052, 0.2543], ["Hf", "1c", "1/3", "2/3", 0], ["Zn", "1d", "1/3", "2/3", 0.5]], "relaxed_in": "r²SCAN", "starting_structure": "a calculated one from the Alexandria database"}, "values": {"plasma_frequency_eV": 4.02, "rms_fermi_velocity_1e5_m_per_s": 5.57, "resistivity_times_mean_free_path_1e-16_ohm_m2": 19.1, "lowest_plasma_frequency_eV": 3.22, "highest_plasma_frequency_eV": 4.36, "resistivity_times_mean_free_path_along_best_axis_1e-16_ohm_m2": 16.4, "resistivity_times_mean_free_path_along_worst_axis_1e-16_ohm_m2": 28.4}, "ground_state": {"method": "r²SCAN", "program": "dft", "energy_above_hull_meV_per_atom": 73, "magnetic_order": "none"}, "notes_on_the_results": {"notes": ["The plasma frequency is 4.36 eV in the ab plane and 3.22 along c, with a root mean square of 4.02. On their own k-mesh, these sums have 0.43 states per eV and atom at the Fermi level.", "The resistivity times λ is 16.4 × 10⁻¹⁶ Ω m² in the ab plane and 28.4 along c, with a harmonic mean of 19.1.", "The remaining notes are on the crystal's structure and ground state.", "Another structure of this formula, one from the Materials Project in space group Amm2, lies 6 meV per atom below the crystal."]}, "run_times": {"this_property": ["r²SCAN single point with band energies, 12 runs (16 atoms, 196 k-points): from 10 s (bands at 64 k-points) to 89 s (bands at 1,127 k-points) on 16 vCPUs (AMD EPYC), summing to 9.0 min.", "BoltzTraP2, band interpolation and Boltzmann transport, 6 runs (16 atoms): from 7 s (9 bands, 30 irreducible k-points) to 69 s (10 bands, 2,254 irreducible k-points) on 4 vCPUs (AMD EPYC), summing to 2.0 min.", "Together these used 2.5 vCPU-hours."]}}